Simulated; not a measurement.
{"material": "amorphous Si₀.₈Ta₀.₂O₁.₅₃N₀.₃₈ on GaSb", "family": "amorphous insulators on silicon, germanium and other cubic channels", "design": {"channel": "GaSb", "host": "Si", "guest": "Ta", "share": 0.2, "nitrogen": 0.2}, "what": "one periodic stack of amorphous Si₀.₈Ta₀.₂O₁.₅₃N₀.₃₈ and GaSb(001), with two interfaces", "formula": "Ga48Ta12N26O99Sb40Si48", "method": "A stack is periodic, with two abrupt interfaces on GaSb(001), and has no native oxide, interlayer, hydrogen or fixed charge. Both of the channel's faces end in Ga. The insulator has just enough extra anions to take the electrons of the faces' cut bonds. The insulator was melted and quenched between the faces by the learned potential PET-MAD, with every mass set to 25 u, under restraints that keep the channel whole, its back bonds free of anions, the anions apart and the film unpolarised. Then r²SCAN relaxed it for up to about eight steps at one k-point, with the channel's inner planes held, and lined up the two sides by the potentials at their atoms. The insulator's edges are medians over 6 cells of the glass alone, which PET-MAD quenched and r²SCAN relaxed. They are from PBE0 with 1/ε∞ of exact exchange, in one snapshot of PET-MAD's zero-point and 300 K vibrations. The channel's edges are HSE06's at r²SCAN's lattice, with the valence edge raised as spin–orbit coupling raises r²SCAN's. The code is our DFT code, but for the channel's lattice and spin–orbit shift and the glass's ε∞, which are VASP's.", "check_against_measurements": {"summary": "This method failed its check, against internal photoemission from one group on 12 channels and photoemission from seven groups on silicon. Between channels, a change in the insulator's conduction edge over the channel's valence edge was 0.68 eV off (root mean square), where 0.5 was allowed and predicting no change gives 0.70. A change of insulator was 0.69 eV off for electrons, against 0.64, and 0.87 for holes, against 0.92. Without silica, both were about twice as far off as predicting no change. Against internal photoemission, the conduction edges of insulators other than silica lay 0.5 eV too low on silicon, on average, and 0.5 eV too high on germanium. Barriers for holes were 0.7 eV too high on average, and Al₂O₃'s and HfO₂'s on silicon 0.9 to 2.3 eV too high. Nine of the alloy channels weren't compared, SiGe among them. The channel's gap, which the barrier for electrons subtracts, is unchecked, as are the density, the permittivity and the bonds.", "properties": {}}, "caveats": ["The potential feels no long-range field, and it sets where the ions near the interface end up, and so the interface's dipole. Melting eight pairs again in r²SCAN moved their mean barriers by up to 0.7 eV, and the standard errors leave that out.", "A stack has a gap if r²SCAN gives it over 0.3 eV at its one k-point. The others are averaged in, and the mean is unsound if they are the majority.", "By our own rule, a cell is partly crystallised if its cations' strongest Bragg peak is over half a perfect crystal's. Glassy ones have 0.15 to 0.4 of it, and some lie between.", "The hybrid's gaps of these glasses can miss those of real films by about 2 eV either way. Silica's is 9.9 eV against a measured 8.9 (Afanas'ev and Stesmans, 2000)."], "this_stack": {"electron_barrier_ev": 1.961, "hole_barrier_ev": 3.886, "r2scan_gap_at_one_k_point_ev": 0.152}, "mean_of_all_stacks": {"electron_barrier_ev": 2.53, "hole_barrier_ev": 3.318, "percent_with_a_gap": 70.0}, "partly_crystallised": false, "strongest_bragg_peak_of_the_cations": 0.178, "mean_atom_of_the_channel_faces": {"bonds_to_insulator_anions": 1.938, "bonds_to_insulator_cations": 0.25, "bonds_along_the_face": 0.0, "share_with_under_four_bonds": 0.062}, "largest_force_left_ev_angstrom": 0.12, "quench_ps": 13.8, "structure_from_learned_potential": {"lattice_angstrom": [[12.272, 0.0, 0.0], [0.0, 12.272, 0.0], [0.0, 0.0, 34.663]], "sites_fractional": [["Ga", 0.0589, 0.0424, 0.4516], ["Ga", 0.2464, 0.256, 0.4393], ["Ga", 0.9833, 0.4837, 0.4332], ["Ga", 0.2403, 0.7685, 0.4543], ["Ga", 0.5432, 0.0416, 0.4427], ["Ga", 0.7514, 0.2545, 0.4192], ["Ga", 0.5171, 0.5328, 0.4389], ["Ga", 0.6968, 0.7273, 0.4495], ["Sb", 0.1326, 0.3826, 0.394], ["Sb", 0.3812, 0.127, 0.3995], ["Sb", 0.1255, 0.883, 0.4022], ["Sb", 0.3711, 0.6504, 0.402], ["Sb", 0.6151, 0.3927, 0.3887], ["Sb", 0.9019, 0.1213, 0.3994], ["Sb", 0.6268, 0.8801, 0.4006], ["Sb", 0.8649, 0.6377, 0.4024], ["Ga", 0.005, 0.2526, 0.3523], ["Ga", 0.2539, 0.9997, 0.3557], ["Ga", 0.9995, 0.7551, 0.3564], ["Ga", 0.2626, 0.515, 0.3547], ["Ga", 0.4967, 0.2501, 0.3523], ["Ga", 0.7597, 0.0015, 0.3558], ["Ga", 0.5001, 0.7569, 0.3549], ["Ga", 0.7573, 0.5089, 0.3524], ["Sb", 0.125, 0.125, 0.3098], ["Sb", 0.375, 0.375, 0.3098], ["Sb", 0.125, 0.625, 0.3098], ["Sb", 0.375, 0.875, 0.3098], ["Sb", 0.625, 0.125, 0.3098], ["Sb", 0.875, 0.375, 0.3098], ["Sb", 0.625, 0.625, 0.3098], ["Sb", 0.875, 0.875, 0.3098], ["Ga", 0.0, 0.0, 0.2655], ["Ga", 0.25, 0.25, 0.2655], ["Ga", 0.0, 0.5, 0.2655], ["Ga", 0.25, 0.75, 0.2655], ["Ga", 0.5, 0.0, 0.2655], ["Ga", 0.75, 0.25, 0.2655], ["Ga", 0.5, 0.5, 0.2655], ["Ga", 0.75, 0.75, 0.2655], ["Sb", 0.125, 0.375, 0.2213], ["Sb", 0.375, 0.125, 0.2213], ["Sb", 0.125, 0.875, 0.2213], ["Sb", 0.375, 0.625, 0.2213], ["Sb", 0.625, 0.375, 0.2213], ["Sb", 0.875, 0.125, 0.2213], ["Sb", 0.625, 0.875, 0.2213], ["Sb", 0.875, 0.625, 0.2213], ["Ga", 0.0, 0.25, 0.177], ["Ga", 0.25, 0.0, 0.177], ["Ga", 0.0, 0.75, 0.177], ["Ga", 0.25, 0.5, 0.177], ["Ga", 0.5, 0.25, 0.177], ["Ga", 0.75, 0.0, 0.177], ["Ga", 0.5, 0.75, 0.177], ["Ga", 0.75, 0.5, 0.177], ["Sb", 0.125, 0.125, 0.1328], ["Sb", 0.375, 0.375, 0.1328], ["Sb", 0.125, 0.625, 0.1328], ["Sb", 0.375, 0.875, 0.1328], ["Sb", 0.625, 0.125, 0.1328], ["Sb", 0.875, 0.375, 0.1328], ["Sb", 0.625, 0.625, 0.1328], ["Sb", 0.875, 0.875, 0.1328], ["Ga", 0.9987, 0.9995, 0.0874], ["Ga", 0.2503, 0.2549, 0.0863], ["Ga", 0.9983, 0.4997, 0.0853], ["Ga", 0.2522, 0.7419, 0.0882], ["Ga", 0.5022, 0.9989, 0.0906], ["Ga", 0.7684, 0.2352, 0.0907], ["Ga", 0.4968, 0.4984, 0.087], ["Ga", 0.7482, 0.7513, 0.0877], ["Sb", 0.1436, 0.4001, 0.0416], ["Sb", 0.3707, 0.1083, 0.0472], ["Sb", 0.1085, 0.855, 0.0473], ["Sb", 0.3748, 0.6304, 0.0402], ["Sb", 0.6346, 0.3554, 0.0526], ["Sb", 0.8933, 0.1334, 0.0395], ["Sb", 0.6249, 0.8812, 0.0441], ["Sb", 0.8574, 0.6247, 0.0389], ["Ga", 0.0329, 0.2738, 0.9966], ["Ga", 0.2617, 0.9505, 0.0084], ["Ga", 0.9572, 0.7786, 0.995], ["Ga", 0.2426, 0.549, 0.9806], ["Ga", 0.5323, 0.2045, 0.0116], ["Ga", 0.7469, 0.0117, 0.0008], ["Ga", 0.4729, 0.7879, 0.0001], ["Ga", 0.7101, 0.4947, 0.0027], ["Ta", 0.5821, 0.1738, 0.9255], ["N", 0.2513, 0.5916, 0.6613], ["Si", 0.5309, 0.1515, 0.601], ["Ta", 0.2564, 0.5812, 0.5986], ["O", 0.3448, 0.8072, 0.6725], ["O", 0.8549, 0.0273, 0.6216], ["Ta", 0.461, 0.4361, 0.9574], ["N", 0.7337, 0.0397, 0.6871], ["O", 0.0156, 0.787, 0.5318], ["Si", 0.1205, 0.0871, 0.9467], ["O", 0.8595, 0.9088, 0.9759], ["Ta", 0.5291, 0.0952, 0.7928], ["O", 0.6653, 0.3059, 0.9249], ["N", 0.7633, 0.3986, 0.7025], ["N", 0.6786, 0.4655, 0.5557], ["O", 0.6611, 0.1417, 0.4508], ["Si", 0.25, 0.4686, 0.6883], ["N", 0.5435, 0.2875, 0.5902], ["O", 0.4831, 0.3934, 0.5286], ["O", 0.1437, 0.1649, 0.4704], ["O", 0.8224, 0.5754, 0.5095], ["Si", 0.2242, 0.1893, 0.5105], ["O", 0.495, 0.0846, 0.5637], ["Si", 0.6445, 0.3514, 0.821], ["O", 0.9908, 0.5399, 0.9454], ["Si", 0.6863, 0.3496, 0.736], ["O", 0.3638, 0.5656, 0.8647], ["Si", 0.2853, 0.6996, 0.6926], ["O", 0.4668, 0.3861, 0.9047], ["O", 0.1815, 0.7502, 0.7176], ["Si", 0.9303, 0.9118, 0.9348], ["O", 0.7137, 0.3703, 0.7821], ["Si", 0.4785, 0.3382, 0.7018], ["O", 0.1036, 0.4026, 0.6045], ["Si", 0.9013, 0.5619, 0.8359], ["Si", 0.8448, 0.092, 0.6614], ["O", 0.348, 0.7601, 0.903], ["N", 0.8997, 0.8054, 0.6129], ["Ta", 0.0053, 0.0488, 0.7381], ["O", 0.8494, 0.9466, 0.8997], ["N", 0.5028, 0.9971, 0.6755], ["Si", 0.0564, 0.914, 0.5342], ["Si", 0.4021, 0.9144, 0.6932], ["O", 0.5493, 0.3826, 0.7368], ["N", 0.5916, 0.6924, 0.8517], ["O", 0.1821, 0.6918, 0.4945], ["O", 0.7715, 0.5793, 0.8273], ["Si", 0.3327, 0.0698, 0.8952], ["O", 0.9865, 0.6222, 0.8062], ["O", 0.4125, 0.5772, 0.9374], ["O", 0.5362, 0.6421, 0.5486], ["Si", 0.1418, 0.8347, 0.7502], ["O", 0.4353, 0.2118, 0.7074], ["O", 0.0696, 0.2796, 0.8728], ["O", 0.4056, 0.4586, 0.4619], ["Si", 0.3805, 0.3038, 0.8847], ["O", 0.93, 0.6093, 0.8783], ["O", 0.5158, 0.2761, 0.4688], ["O", 0.8017, 0.0363, 0.8328], ["O", 0.2852, 0.0742, 0.5164], ["O", 0.5257, 0.0157, 0.4929], ["Si", 0.8171, 0.7027, 0.6078], ["Si", 0.0961, 0.6815, 0.5298], ["O", 0.5683, 0.5071, 0.9856], ["N", 0.9911, 0.7824, 0.938], ["O", 0.8187, 0.9249, 0.5535], ["O", 0.3701, 0.4056, 0.6837], ["N", 0.4286, 0.1728, 0.8927], ["O", 0.206, 0.6149, 0.7928], ["O", 0.0444, 0.903, 0.7304], ["Si", 0.632, 0.9953, 0.6571], ["Si", 0.3969, 0.8458, 0.9358], ["N", 0.3019, 0.2868, 0.4896], ["Si", 0.1058, 0.6756, 0.8147], ["Ta", 0.0498, 0.6542, 0.9113], ["O", 0.6224, 0.1091, 0.9764], ["O", 0.5467, 0.3471, 0.6626], ["O", 0.7351, 0.3419, 0.8573], ["Si", 0.7322, 0.4028, 0.9043], ["N", 0.2063, 0.1124, 0.9078], ["O", 0.3003, 0.0117, 0.8522], ["O", 0.3265, 0.4202, 0.9802], ["Si", 0.7228, 0.8418, 0.5431], ["O", 0.4456, 0.8608, 0.7338], ["O", 0.7712, 0.4781, 0.9534], ["O", 0.8929, 0.4146, 0.5527], ["O", 0.2296, 0.0526, 0.6093], ["O", 0.4314, 0.1656, 0.6343], ["O", 0.2588, 0.3248, 0.9024], ["O", 0.5321, 0.7073, 0.6225], ["Ta", 0.1115, 0.1124, 0.593], ["O", 0.2452, 0.4665, 0.5599], ["O", 0.9552, 0.4235, 0.4786], ["Ta", 0.4404, 0.369, 0.6221], ["Si", 0.882, 0.0926, 0.8016], ["Ta", 0.3506, 0.9452, 0.8095], ["O", 0.9563, 0.0738, 0.6874], ["N", 0.0799, 0.2222, 0.9486], ["Si", 0.0666, 0.343, 0.6449], ["Si", 0.7242, 0.0954, 0.7319], ["N", 0.62, 0.6042, 0.4707], ["O", 0.8709, 0.3852, 0.9072], ["Si", 0.475, 0.6383, 0.5893], ["O", 0.6482, 0.2497, 0.5273], ["Si", 0.6243, 0.7433, 0.6528], ["O", 0.391, 0.5165, 0.7912], ["Si", 0.2946, 0.9414, 0.516], ["Si", 0.823, 0.3524, 0.6638], ["N", 0.0176, 0.9871, 0.5746], ["Si", 0.425, 0.4791, 0.8348], ["O", 0.1483, 0.6612, 0.5739], ["Si", 0.898, 0.9274, 0.5934], ["O", 0.2379, 0.492, 0.7341], ["Si", 0.1547, 0.245, 0.9079], ["O", 0.4921, 0.2774, 0.9673], ["Si", 0.3289, 0.6274, 0.9059], ["O", 0.1782, 0.0533, 0.9853], ["Ta", 0.5308, 0.787, 0.8182], ["O", 0.0239, 0.0034, 0.9352], ["O", 0.8514, 0.5795, 0.5947], ["O", 0.8742, 0.1649, 0.8863], ["O", 0.6277, 0.0833, 0.6216], ["Ta", 0.9229, 0.2944, 0.859], ["Si", 0.4206, 0.1106, 0.677], ["O", 0.578, 0.2306, 0.8148], ["N", 0.376, 0.081, 0.7747], ["O", 0.6271, 0.0345, 0.7582], ["O", 0.3785, 0.3542, 0.8408], ["Si", 0.6411, 0.2464, 0.4809], ["Si", 0.2697, 0.0558, 0.7418], ["O", 0.3032, 0.8943, 0.4725], ["Si", 0.7966, 0.0574, 0.8803], ["Si", 0.5105, 0.978, 0.5365], ["Si", 0.5946, 0.3534, 0.5509], ["N", 0.1639, 0.2315, 0.5532], ["O", 0.683, 0.5208, 0.8933], ["O", 0.0682, 0.2131, 0.6326], ["Ta", 0.6735, 0.607, 0.5232], ["Si", 0.9006, 0.4461, 0.9502], ["O", 0.1619, 0.3797, 0.6752], ["O", 0.563, 0.7223, 0.7705], ["O", 0.3904, 0.9685, 0.9167], ["O", 0.518, 0.8048, 0.9484], ["Si", 0.201, 0.3503, 0.5775], ["N", 0.5124, 0.9571, 0.821], ["O", 0.1201, 0.6919, 0.8609], ["N", 0.3176, 0.0287, 0.6972], ["O", 0.3515, 0.6912, 0.5839], ["N", 0.4314, 0.5129, 0.6051], ["O", 0.6709, 0.215, 0.7335], ["O", 0.73, 0.7264, 0.5684], ["O", 0.3757, 0.7892, 0.8157], ["O", 0.0204, 0.979, 0.4959], ["O", 0.777, 0.3901, 0.6209], ["O", 0.2394, 0.9294, 0.7624], ["N", 0.2009, 0.6058, 0.9286], ["Si", 0.6538, 0.5692, 0.8506], ["O", 0.0041, 0.0422, 0.7949], ["O", 0.6095, 0.9027, 0.5512], ["O", 0.7188, 0.7772, 0.5013], ["Si", 0.3018, 0.5723, 0.7641], ["O", 0.9543, 0.3852, 0.6614], ["O", 0.4003, 0.9069, 0.5407], ["Si", 0.4225, 0.3545, 0.4891], ["O", 0.1876, 0.8988, 0.5377], ["O", 0.5708, 0.7215, 0.6953], ["O", 0.9318, 0.4335, 0.8345], ["N", 0.3379, 0.8497, 0.9804], ["Si", 0.9249, 0.4936, 0.5168], ["O", 0.1079, 0.7933, 0.7921], ["O", 0.9202, 0.3664, 0.9849], ["O", 0.0291, 0.5704, 0.5241], ["O", 0.1519, 0.1153, 0.7404], ["O", 0.7342, 0.678, 0.6446], ["Si", 0.8004, 0.4607, 0.5832], ["O", 0.2978, 0.3187, 0.6082], ["N", 0.8469, 0.0822, 0.7541], ["O", 0.6505, 0.8707, 0.6448], ["N", 0.6706, 0.0877, 0.8963], ["O", 0.7387, 0.324, 0.4661], ["N", 0.371, 0.6566, 0.7306], ["O", 0.901, 0.2204, 0.8124], ["Si", 0.4894, 0.7325, 0.7315], ["O", 0.8263, 0.2191, 0.6572], ["N", 0.5675, 0.4673, 0.8321]]}, "structure_after_r2scan": {"lattice_angstrom": [[12.272, 0.0, 0.0], [0.0, 12.272, 0.0], [0.0, 0.0, 34.663]], "sites_fractional": [["Ga", 0.053, 0.0374, 0.4521], ["Ga", 0.2434, 0.2493, 0.44], ["Ga", 0.983, 0.4798, 0.4344], ["Ga", 0.2351, 0.7599, 0.4541], ["Ga", 0.5415, 0.0353, 0.4427], ["Ga", 0.7509, 0.2523, 0.4214], ["Ga", 0.5126, 0.5227, 0.4379], ["Ga", 0.6965, 0.7177, 0.4491], ["Sb", 0.133, 0.3806, 0.3953], ["Sb", 0.3798, 0.1236, 0.4003], ["Sb", 0.1234, 0.8796, 0.4029], ["Sb", 0.3708, 0.6475, 0.4027], ["Sb", 0.6158, 0.386, 0.3888], ["Sb", 0.9011, 0.1215, 0.4006], ["Sb", 0.627, 0.8753, 0.4013], ["Sb", 0.8639, 0.633, 0.4034], ["Ga", 0.0048, 0.2523, 0.3526], ["Ga", 0.2521, 0.9973, 0.3559], ["Ga", 0.9979, 0.754, 0.3565], ["Ga", 0.2621, 0.5138, 0.3549], ["Ga", 0.4936, 0.2466, 0.3521], ["Ga", 0.759, 0.9999, 0.3564], ["Ga", 0.4992, 0.7559, 0.3548], ["Ga", 0.7554, 0.5064, 0.3524], ["Sb", 0.125, 0.125, 0.3098], ["Sb", 0.375, 0.375, 0.3098], ["Sb", 0.125, 0.625, 0.3098], ["Sb", 0.375, 0.875, 0.3098], ["Sb", 0.625, 0.125, 0.3098], ["Sb", 0.875, 0.375, 0.3098], ["Sb", 0.625, 0.625, 0.3098], ["Sb", 0.875, 0.875, 0.3098], ["Ga", 0.0, 0.0, 0.2655], ["Ga", 0.25, 0.25, 0.2655], ["Ga", 0.0, 0.5, 0.2655], ["Ga", 0.25, 0.75, 0.2655], ["Ga", 0.5, 0.0, 0.2655], ["Ga", 0.75, 0.25, 0.2655], ["Ga", 0.5, 0.5, 0.2655], ["Ga", 0.75, 0.75, 0.2655], ["Sb", 0.125, 0.375, 0.2213], ["Sb", 0.375, 0.125, 0.2213], ["Sb", 0.125, 0.875, 0.2213], ["Sb", 0.375, 0.625, 0.2213], ["Sb", 0.625, 0.375, 0.2213], ["Sb", 0.875, 0.125, 0.2213], ["Sb", 0.625, 0.875, 0.2213], ["Sb", 0.875, 0.625, 0.2213], ["Ga", 0.0, 0.25, 0.177], ["Ga", 0.25, 0.0, 0.177], ["Ga", 0.0, 0.75, 0.177], ["Ga", 0.25, 0.5, 0.177], ["Ga", 0.5, 0.25, 0.177], ["Ga", 0.75, 0.0, 0.177], ["Ga", 0.5, 0.75, 0.177], ["Ga", 0.75, 0.5, 0.177], ["Sb", 0.125, 0.125, 0.1328], ["Sb", 0.375, 0.375, 0.1328], ["Sb", 0.125, 0.625, 0.1328], ["Sb", 0.375, 0.875, 0.1328], ["Sb", 0.625, 0.125, 0.1328], ["Sb", 0.875, 0.375, 0.1328], ["Sb", 0.625, 0.625, 0.1328], ["Sb", 0.875, 0.875, 0.1328], ["Ga", 0.9994, 0.9979, 0.0875], ["Ga", 0.2502, 0.2555, 0.0862], ["Ga", 0.9977, 0.5003, 0.0851], ["Ga", 0.252, 0.7411, 0.0882], ["Ga", 0.5008, 1.0, 0.0907], ["Ga", 0.7675, 0.2362, 0.0905], ["Ga", 0.4954, 0.498, 0.0867], ["Ga", 0.748, 0.7512, 0.0875], ["Sb", 0.1379, 0.397, 0.0398], ["Sb", 0.3661, 0.1053, 0.0468], ["Sb", 0.1057, 0.8516, 0.047], ["Sb", 0.3731, 0.6279, 0.0391], ["Sb", 0.6291, 0.3509, 0.0522], ["Sb", 0.8915, 0.1305, 0.0394], ["Sb", 0.6203, 0.878, 0.0439], ["Sb", 0.8536, 0.621, 0.0384], ["Ga", 0.0246, 0.2661, 0.9963], ["Ga", 0.2588, 0.9457, 0.0079], ["Ga", 0.9536, 0.7742, 0.996], ["Ga", 0.2353, 0.5419, 0.9819], ["Ga", 0.5275, 0.2001, 0.0114], ["Ga", 0.7437, 0.0082, 0.0021], ["Ga", 0.4718, 0.7842, 0.9994], ["Ga", 0.7057, 0.4886, 0.0026], ["Ta", 0.5753, 0.1704, 0.9255], ["N", 0.2397, 0.5848, 0.6613], ["Si", 0.5221, 0.1444, 0.5997], ["Ta", 0.2456, 0.5763, 0.5984], ["O", 0.3363, 0.7986, 0.6715], ["O", 0.85, 0.0006, 0.6245], ["Ta", 0.4567, 0.4311, 0.9567], ["N", 0.7227, 0.0365, 0.6869], ["O", 0.0082, 0.7792, 0.5302], ["Si", 0.1166, 0.0812, 0.9466], ["O", 0.8562, 0.9037, 0.9774], ["Ta", 0.5314, 0.0956, 0.7866], ["O", 0.6596, 0.3025, 0.9254], ["N", 0.7481, 0.3387, 0.7028], ["N", 0.6702, 0.4571, 0.5565], ["O", 0.6604, 0.1334, 0.4525], ["Si", 0.2355, 0.4635, 0.6891], ["N", 0.5335, 0.2804, 0.5898], ["O", 0.4784, 0.3879, 0.5277], ["O", 0.1399, 0.1582, 0.4709], ["O", 0.8145, 0.5657, 0.5105], ["Si", 0.2179, 0.1804, 0.5112], ["O", 0.4894, 0.0761, 0.5628], ["Si", 0.6349, 0.3434, 0.8222], ["O", 0.9862, 0.5341, 0.945], ["Si", 0.6678, 0.3197, 0.7385], ["O", 0.3575, 0.5604, 0.864], ["Si", 0.2756, 0.6931, 0.6922], ["O", 0.4612, 0.3794, 0.9039], ["O", 0.1747, 0.7471, 0.7179], ["Si", 0.9253, 0.9055, 0.936], ["O", 0.7023, 0.3559, 0.7822], ["Si", 0.4623, 0.33, 0.7009], ["O", 0.0879, 0.3906, 0.6055], ["Si", 0.8967, 0.5557, 0.8358], ["Si", 0.8369, 0.0783, 0.6607], ["O", 0.342, 0.7539, 0.903], ["N", 0.9002, 0.786, 0.6124], ["Ta", 0.0015, 0.0481, 0.7387], ["O", 0.843, 0.9427, 0.9017], ["N", 0.4925, 0.9896, 0.6744], ["Si", 0.054, 0.9041, 0.5348], ["Si", 0.3926, 0.906, 0.6921], ["O", 0.5358, 0.361, 0.7372], ["N", 0.5899, 0.691, 0.8491], ["O", 0.1731, 0.68, 0.4935], ["O", 0.767, 0.5732, 0.8269], ["Si", 0.3268, 0.0638, 0.8945], ["O", 0.9814, 0.6162, 0.8061], ["O", 0.4104, 0.5715, 0.9361], ["O", 0.5264, 0.6326, 0.5475], ["Si", 0.136, 0.8323, 0.7504], ["O", 0.42, 0.2033, 0.7047], ["O", 0.0617, 0.2726, 0.8723], ["O", 0.4013, 0.4447, 0.4598], ["Si", 0.3737, 0.2978, 0.8843], ["O", 0.9258, 0.603, 0.8782], ["O", 0.5111, 0.264, 0.4698], ["O", 0.7971, 0.0263, 0.8341], ["O", 0.2735, 0.0632, 0.519], ["O", 0.5217, 0.0044, 0.4927], ["Si", 0.8105, 0.6901, 0.6078], ["Si", 0.0874, 0.6727, 0.5288], ["O", 0.5638, 0.5009, 0.9852], ["N", 0.985, 0.7756, 0.9389], ["O", 0.8157, 0.9107, 0.5546], ["O", 0.3552, 0.4004, 0.6857], ["N", 0.4207, 0.1677, 0.8932], ["O", 0.2017, 0.6141, 0.7935], ["O", 0.0394, 0.9033, 0.7308], ["Si", 0.6218, 0.9893, 0.6563], ["Si", 0.3925, 0.8399, 0.9354], ["N", 0.2978, 0.2773, 0.4913], ["Si", 0.0992, 0.6724, 0.8147], ["Ta", 0.0456, 0.6492, 0.9114], ["O", 0.617, 0.106, 0.9764], ["O", 0.5325, 0.3452, 0.6625], ["O", 0.7277, 0.3374, 0.8576], ["Si", 0.726, 0.4001, 0.9049], ["N", 0.1996, 0.1056, 0.9069], ["O", 0.2962, 0.0093, 0.8508], ["O", 0.3232, 0.4168, 0.9799], ["Si", 0.7174, 0.8311, 0.5435], ["O", 0.4365, 0.8536, 0.7329], ["O", 0.7656, 0.4734, 0.9524], ["O", 0.8848, 0.4033, 0.5532], ["O", 0.2247, 0.0441, 0.6102], ["O", 0.4211, 0.1568, 0.6324], ["O", 0.2513, 0.3188, 0.9017], ["O", 0.525, 0.7026, 0.6206], ["Ta", 0.1061, 0.1018, 0.5938], ["O", 0.2311, 0.4592, 0.5613], ["O", 0.9493, 0.4153, 0.4789], ["Ta", 0.43, 0.3626, 0.621], ["Si", 0.8742, 0.084, 0.8023], ["Ta", 0.3533, 0.9439, 0.8087], ["O", 0.9451, 0.0723, 0.689], ["N", 0.0754, 0.2161, 0.9483], ["Si", 0.0556, 0.3303, 0.646], ["Si", 0.7144, 0.0686, 0.7341], ["N", 0.615, 0.596, 0.4703], ["O", 0.8649, 0.3798, 0.9069], ["Si", 0.466, 0.6316, 0.5882], ["O", 0.6418, 0.2403, 0.5285], ["Si", 0.6159, 0.737, 0.6514], ["O", 0.3819, 0.508, 0.7904], ["Si", 0.2885, 0.9307, 0.5173], ["Si", 0.8113, 0.3252, 0.6614], ["N", 0.0142, 0.9735, 0.5761], ["Si", 0.4173, 0.4733, 0.8342], ["O", 0.14, 0.656, 0.5733], ["Si", 0.8962, 0.909, 0.594], ["O", 0.223, 0.4901, 0.7346], ["Si", 0.148, 0.238, 0.9072], ["O", 0.4855, 0.2728, 0.9672], ["Si", 0.3235, 0.6214, 0.9058], ["O", 0.1777, 0.0507, 0.9849], ["Ta", 0.5387, 0.7891, 0.8151], ["O", 0.02, 0.9957, 0.9369], ["O", 0.8428, 0.5663, 0.596], ["O", 0.8671, 0.1596, 0.8868], ["O", 0.6192, 0.0784, 0.6214], ["Ta", 0.9148, 0.2878, 0.8589], ["Si", 0.407, 0.1011, 0.6747], ["O", 0.5677, 0.2238, 0.817], ["N", 0.3758, 0.0755, 0.7719], ["O", 0.6263, 0.9946, 0.7587], ["O", 0.3709, 0.3485, 0.8404], ["Si", 0.6369, 0.2373, 0.4819], ["Si", 0.2648, 0.0502, 0.7409], ["O", 0.2962, 0.8849, 0.4739], ["Si", 0.7901, 0.0516, 0.8814], ["Si", 0.5062, 0.9682, 0.5361], ["Si", 0.5875, 0.3457, 0.5506], ["N", 0.1569, 0.2223, 0.5543], ["O", 0.6762, 0.517, 0.8923], ["O", 0.0661, 0.2004, 0.6345], ["Ta", 0.665, 0.5981, 0.5225], ["Si", 0.8953, 0.441, 0.9497], ["O", 0.147, 0.374, 0.6767], ["O", 0.5569, 0.7131, 0.7685], ["O", 0.3837, 0.9622, 0.9159], ["O", 0.5148, 0.8006, 0.9474], ["Si", 0.1879, 0.3423, 0.5785], ["N", 0.5087, 0.9648, 0.8189], ["O", 0.1135, 0.6883, 0.8609], ["N", 0.3065, 0.0191, 0.6958], ["O", 0.3426, 0.6849, 0.584], ["N", 0.4223, 0.5065, 0.6045], ["O", 0.6391, 0.1808, 0.7454], ["O", 0.7228, 0.7164, 0.5693], ["O", 0.3841, 0.7903, 0.8153], ["O", 0.0226, 0.9758, 0.4977], ["O", 0.765, 0.383, 0.622], ["O", 0.2343, 0.9255, 0.7621], ["N", 0.1966, 0.5996, 0.9293], ["Si", 0.648, 0.5647, 0.8494], ["O", 0.9985, 0.0393, 0.795], ["O", 0.6056, 0.8947, 0.552], ["O", 0.7107, 0.7673, 0.5019], ["Si", 0.2932, 0.5673, 0.764], ["O", 0.9408, 0.3635, 0.6635], ["O", 0.396, 0.898, 0.5415], ["Si", 0.418, 0.3444, 0.4886], ["O", 0.1842, 0.8832, 0.5397], ["O", 0.56, 0.7154, 0.6936], ["O", 0.9254, 0.4269, 0.8341], ["N", 0.3359, 0.8443, 0.9804], ["Si", 0.9167, 0.4834, 0.5172], ["O", 0.0988, 0.7897, 0.7918], ["O", 0.9141, 0.3621, 0.9847], ["O", 0.0196, 0.5613, 0.5257], ["O", 0.1484, 0.1128, 0.7407], ["O", 0.726, 0.6706, 0.6448], ["Si", 0.7913, 0.4497, 0.5833], ["O", 0.2849, 0.3152, 0.6102], ["N", 0.8384, 0.071, 0.7551], ["O", 0.6442, 0.8646, 0.6448], ["N", 0.6639, 0.0832, 0.8968], ["O", 0.7318, 0.3197, 0.4685], ["N", 0.3624, 0.6494, 0.73], ["O", 0.89, 0.2127, 0.8126], ["Si", 0.4808, 0.7253, 0.7304], ["O", 0.8218, 0.1995, 0.646], ["N", 0.5603, 0.4622, 0.8316]]}, "definitions": "The barrier for holes is the channel's valence edge less the insulator's, and that for electrons is the insulator's conduction edge less the channel's. By our own rule, the glass's valence edge passes over one filled level for every 20 anions, which in oxides usually puts it 0.2 to 0.7 eV under the highest, and with nitrogen can put it further. Its conduction edge passes over up to as many empty levels that are spread over fewer than ten atoms.", "run_times": ["r²SCAN and HSE06 on the channel's crystal in our DFT code (8 atoms): 64 s on 16 vCPUs (AMD EPYC).", "melt, quench and vibrations of the glass with PET-MAD, 6 runs (116 atoms): 1,273 to 3,053 s each on 4 vCPUs (AMD EPYC, Intel Xeon).", "r²SCAN relaxation of the glass in our DFT code, 6 runs (116 atoms): 181 to 275 s each on 16 vCPUs (AMD EPYC, Intel Xeon).", "levels of the glass in our DFT code, once with HSE06 and twice with dielectric-dependent PBE0, 6 runs (116 atoms): 162 to 408 s each on 16 vCPUs (AMD EPYC, Intel Xeon).", "melt and quench of the insulator on the channel with PET-MAD, 10 runs (273 atoms): 1,223 to 1,454 s each on 16 vCPUs (AMD EPYC).", "r²SCAN relaxation of the stack in our DFT code, 10 runs (273 atoms): 373 to 966 s each on 16 vCPUs (AMD EPYC, Intel Xeon)."]}